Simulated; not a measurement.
{"formula": "MnRhBi3", "space_group": "Cmmm", "property": "Bader charges", "method": {"name": "r²SCAN+rVV10, with Bader's analysis of the density", "program": "our DFT code", "known_error": "In our tests on over 100 crystals, our DFT code's and VASP's mean charges of an element differed by 0.01 e in the median, and by about 0.3 e at most, in perchlorates, where our DFT code's match a calculation with all the electrons."}, "notes": ["A Bader charge is not an oxidation state: in a salt it's usually smaller, and in an alloy it also counts how the atoms share the space.", "Our own script averages the atoms' charges, and gives any maximum of the density on a bond between two like atoms of a non-metal or metalloid to those atoms.", "Electrons between the atoms, as in an electride, count as an atom's unless the density has a maximum there.", "The values leave out spin–orbit coupling.", "The remaining notes are on the crystal's structure and ground state.", "r²SCAN+rVV10 can give a metal moments that are too large, or that the real one lacks, and can choose the wrong order."], "caution": "The crystal's structure or ground state is in some doubt; see the notes after the results.", "structure": {"cell": {"a": 8.857, "b": 13.764, "c": 4.106}, "sites": [["Mn", "2a", 0, 0, 0], ["Mn", "2c", 0.5, 0, 0.5], ["Rh", "4g", 0.3011, 0, 0], ["Bi", "4i", 0, 0.3412, 0], ["Bi", "8q", 0.1918, 0.1219, 0.5]], "relaxed_in": "r²SCAN+rVV10", "starting_structure": "a calculated one from the Open Quantum Materials Database"}, "values": {"mean_charges_e": {"Mn": 0.7, "Rh": -0.88, "Bi": 0.06}, "mean_basin_volumes_Å3": {"Mn": 14.0, "Rh": 19.0, "Bi": 30.7}}, "ground_state": {"method": "r²SCAN+rVV10", "program": "our DFT code", "energy_above_hull_meV_per_atom": 22, "magnetic_order": "antiferromagnetic"}, "notes_on_the_results": {"notes": ["The remaining notes are on the crystal's structure and ground state.", "In its magnetic order, a distortion shifts atoms by up to 0.03 Å, which is averaged out in the structure that is given."]}, "run_times": {"this_property": ["Our DFT code, r²SCAN+rVV10 single point with Bader charges (20 atoms, 180 k-points, spin-polarised): 90 s on 16 vCPUs (AMD EPYC)."]}}